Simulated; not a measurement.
{"formula": "SrSnF4", "space_group": "P4/nmm", "property": "surface energy and band edges", "of": {"face": "(0 0 1)", "termination": "Sn, with 2 F at 0.71 Å beneath it as cut"}, "method": {"name": "r²SCAN+rVV10 on a slab, with HSE06 for the band edges that are marked so", "program": "dft", "known_error": "In our tests on ten faces, ionisation energies were on average 0.4 eV off in HSE06 and 0.8 in r²SCAN, and up to 1.1 and 1.7 too low (MgO), and seven faces' affinities 0.3 and 0.4 eV off on average, and up to 0.9 and 1.2; the surface energy is untested."}, "notes": ["Layers, chains or molecules can stay where the learned potential left them, with forces under the limit, so the outer atoms' moves are unsure.", "The cut breaks no bond between nearest neighbours.", "The slab is bare and stoichiometric. A learned potential (PET-OMat) chose its cut and starting positions, from which r²SCAN+rVV10 relaxed it, with its middle held. A reconstruction may have been missed.", "The values leave out spin–orbit coupling.", "The remaining notes are on the crystal's structure and ground state.", "The gap of a halide in r²SCAN+rVV10 is typically 25 to 35% too narrow, by our tests."], "caution": "Some of these results are doubtful; see the notes after them.", "structure": {"origin_choice": 2, "cell": {"a": 4.232, "c": 10.268}, "sites": [["Sr", "2c", 0.25, 0.25, 0.1224], ["Sn", "2c", 0.25, 0.25, 0.628], ["F", "2a", 0.75, 0.25, 0], ["F", "2c", 0.25, 0.25, 0.8291], ["F", "4f", 0.75, 0.25, 0.303]], "relaxed_in": "r²SCAN+rVV10", "starting_structure": "a calculated one from the Materials Cloud three-dimensional crystals database, as copied in the data set Massive Atomic Diversity", "slab": {"atoms": 36, "thickness_A": 30.8, "surface_cell": {"a": 4.23, "b": 4.23, "gamma": 90.0}}}, "values": {"surface_energy_J_per_m2": null, "ionisation_energy_eV": 5.92, "electron_affinity_eV": 2.24, "ionisation_energy_hse06_eV": 6.22, "electron_affinity_hse06_eV": 1.93, "gap_at_face_eV": 3.68, "tensile_surface_stress_averaged_over_directions_N_per_m": 0.0, "outer_atoms_move_out_from_slab_middle_A": {"Sn": 0.01}}, "ground_state": {"method": "r²SCAN+rVV10", "program": "dft", "energy_above_hull_meV_per_atom": 15, "magnetic_order": "none"}, "notes_on_the_results": {"notes": ["Relaxed in a learned potential, the crystal would itself distort in this face's cell. That may have lowered the surface energy by up to 0.03 J/m², so it isn't given as a value. The slab's free planes may have distorted too, so its other values are less sure.", "The remaining notes are on the crystal's structure and ground state.", "Learned potentials relaxed some other structures of this formula and put them higher, and DFT didn't calculate them, so one may still be lower."]}, "run_times": {"this_property": ["The learned potential PET-OMat, first guess at the structure, which DFT may not use (12 atoms): 9 s on 4 vCPUs (AMD EPYC).", "The learned potential PET-OMat, screening and relaxations of candidate slabs, 2 runs (at most 128 atoms): 2.2 min (1 face) and 7.0 min (13 faces) on 16 vCPUs (AMD EPYC).", "r²SCAN+rVV10 relaxation in a fixed cell, 6 runs (cell with vacuum): from 8 s (24 atoms, 16 k-points, 4 steps) to 1.8 min (72 atoms, 8 k-points, 14 steps) on 16 vCPUs (AMD EPYC), summing to 4.8 min.", "r²SCAN+rVV10 single point, 6 runs: from 6 s (12 atoms, 75 k-points) to 26 s (36 atoms, 25 k-points, cell with vacuum) on 4 vCPUs (AMD EPYC), summing to 85 s.", "r²SCAN+rVV10 single point, 4 runs (10 k-points, cell with vacuum): from 21 s (48 atoms) to 45 s (72 atoms) on 16 vCPUs (AMD EPYC), summing to 2.3 min.", "r²SCAN+rVV10 single point with band energies, 3 runs (cell with vacuum): from 21 s (36 atoms, 25 k-points, bands at 23 k-points) to 1.7 min (72 atoms, 10 k-points, bands at 21 k-points) on 16 vCPUs (AMD EPYC), summing to 3.4 min.", "r²SCAN+rVV10 single point with band energies (12 atoms, 36 k-points, bands at 1 k-point): 7 s on 4 vCPUs (AMD EPYC).", "HSE06 single point with band energies (12 atoms, 36 k-points, bands at 1 k-point): 10 s on 16 vCPUs (AMD EPYC).", "HSE06 single point, 2 runs (cell with vacuum): 15 s (24 atoms, 9 k-points) and 50 s (48 atoms, 3 k-points) on 16 vCPUs (AMD EPYC).", "Together these used 5.7 vCPU-hours.", "These runs were for 3 cuts of its faces together."]}}